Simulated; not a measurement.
{"formula": "Sr3La3Zn2RuO12", "space_group": "Cm", "property": "dielectric response", "method": {"name": "r²SCAN finite displacements for the vibrations and the Born charges, by forces and Berry phases, and PBEsol+U (U = 3.5 eV on Ru) perturbation theory for the electronic permittivity, at 0 K, in its magnetic order and averaged over that order's domains", "program": "dft", "known_error": "In our tests on magnetic insulators, nearly all with a U, PBEsol's electronic permittivity on its own structures was typically 17% above the measured one (17 crystals, whose mean errors ran from 5 to 40%), and in CrN, where it stood in as it does here, both permittivities were about 35% above those of one measured film, but no tested crystal had a moment on a 4d or 5d metal."}, "notes": ["The indices and the reflectance, at normal incidence, hold well below the gap and above the vibrations, and the polarisability is by Clausius and Mossotti's relation. A single permittivity is a mean over directions, and the single index and the reflectance follow from the mean electronic permittivity. The principal indices are listed lowest first, and the birefringence is their spread.", "Tensors have x along a and y in the plane of a and b, and a Born tensor is that of the atom at its site's listed position, with a row for each direction of the field. An element's sites are numbered in the structure's order.", "The listed frequencies are harmonic, at Γ and transverse, with each degenerate set given once, and a negative one is imaginary. Stability away from Γ wasn't calculated.", "The remaining notes are on the crystal's structure and ground state.", "r²SCAN can choose the wrong magnetic order, or give one to a crystal that really has none."], "caution": "Some of these results are doubtful; see the notes after them.", "structure": {"cell": {"a": 12.683, "b": 5.532, "c": 10.441, "beta": 127.2}, "sites": [["Sr", "2a", 0, 0, 0], ["Sr", "2a", 0.0498, 0, 0.6666], ["Sr", "2a", 0.3349, 0, 0.6617], ["La", "2a", 0.3743, 0, 0.3084], ["La", "2a", 0.6559, 0, 0.3139], ["La", "2a", 0.7253, 0, 0.0074], ["Zn", "2a", 0.0347, 0, 0.3291], ["Zn", "2a", 0.3624, 0, 0.9933], ["Ru", "2a", 0.6886, 0, 0.6606], ["O", "2a", 0.1939, 0, 0.0086], ["O", "2a", 0.2089, 0, 0.3421], ["O", "2a", 0.5385, 0, 0.6763], ["O", "2a", 0.541, 0, 0.0023], ["O", "2a", 0.8298, 0, 0.3047], ["O", "2a", 0.8376, 0, 0.6429], ["O", "4b", 0.0975, 0.257, 0.4953], ["O", "4b", 0.2731, 0.2547, 0.8226], ["O", "4b", 0.4434, 0.2484, 0.1646]], "relaxed_in": "r²SCAN", "starting_structure": "a calculated one from the Materials Project"}, "values": {"static_permittivity": null, "electronic_permittivity": 5.5, "ionic_permittivity": null, "refractive_index": 2.35, "principal_refractive_indices": [2.317, 2.33, 2.388], "birefringence": 0.072, "reflectance_below_the_gap": 0.162, "electronic_polarisability_Å3_per_formula_unit": 41.8, "static_permittivity_tensor": null, "electronic_permittivity_tensor": [[5.4, 0, -0.1], [0, 5.43, 0], [-0.1, 0, 5.67]], "born_charges_e": [{"site": "Sr1", "mean": 2.5, "tensor": [[2.78, 0, 0.19], [0, 2.22, 0], [0.28, 0, 2.5]]}, {"site": "Sr2", "mean": 2.56, "tensor": [[2.77, 0, 0.1], [0, 2.84, 0], [-0.04, 0, 2.06]]}, {"site": "Sr3", "mean": 2.55, "tensor": [[2.86, 0, 0], [0, 2.7, 0], [0.01, 0, 2.1]]}, {"site": "La1", "mean": 4.08, "tensor": [[4.69, 0, 0.03], [0, 3.36, 0], [0.25, 0, 4.19]]}, {"site": "La2", "mean": 4.09, "tensor": [[4.85, 0, -0.31], [0, 3.42, 0], [-0.41, 0, 4.01]]}, {"site": "La3", "mean": 4.12, "tensor": [[4.48, 0, -0.44], [0, 3.57, 0], [-0.32, 0, 4.31]]}, {"site": "Zn1", "mean": 2.55, "tensor": [[2.32, 0, 0.14], [0, 2.73, 0], [-0.06, 0, 2.59]]}, {"site": "Zn2", "mean": 2.62, "tensor": [[2.34, 0, -0.04], [0, 2.6, 0], [-0.03, 0, 2.91]]}, {"site": "Ru", "mean": 5.58, "tensor": [[5.05, 0, -0.2], [0, 5.75, 0], [-0.42, 0, 5.94]]}, {"site": "O1", "mean": -2.63, "tensor": [[-2.5, 0, -0.08], [0, -2.63, 0], [0.03, 0, -2.75]]}, {"site": "O2", "mean": -2.62, "tensor": [[-3.48, 0, 0.16], [0, -2.47, 0], [0.37, 0, -1.91]]}, {"site": "O3", "mean": -2.4, "tensor": [[-3.68, 0, 0.14], [0, -1.56, 0], [0.22, 0, -1.95]]}, {"site": "O4", "mean": -2.65, "tensor": [[-3.59, 0, 0.17], [0, -1.93, 0], [-0.08, 0, -2.43]]}, {"site": "O5", "mean": -2.75, "tensor": [[-3.49, 0, 0.3], [0, -2.39, 0], [0.08, 0, -2.36]]}, {"site": "O6", "mean": -2.37, "tensor": [[-3.66, 0, 0.12], [0, -1.59, 0], [0.19, 0, -1.87]]}, {"site": "O7", "mean": -2.51, "tensor": [[-1.69, 0.01, -0.05], [0.01, -2.87, -1.09], [0.01, -0.83, -2.95]]}, {"site": "O8", "mean": -2.5, "tensor": [[-1.61, 0.12, 0.05], [0.08, -2.94, 1.2], [0.13, 1.01, -2.94]]}, {"site": "O9", "mean": -2.61, "tensor": [[-2.57, 0.17, -0.14], [0.13, -2.5, 0.42], [-0.17, 0.01, -2.77]]}], "infrared_active_frequencies_cm-1": [-33, 13, 50, 57, 69, 90, 96, 100, 105, 108, 110, 112, 117, 130, 133, 141, 150, 152, 152, 159, 162, 166, 168, 173, 191, 200, 212, 218, 218, 228, 231, 238, 251, 253, 257, 267, 273, 275, 292, 313, 320, 332, 339, 349, 351, 361, 369, 404, 430, 446, 465, 477, 493, 505, 532, 634, 640, 641, 734, 758], "permittivity_that_each_adds": null, "other_optical_frequencies_cm-1": [], "highest_polar_longitudinal_frequency_cm-1": 762}, "ground_state": {"method": "r²SCAN", "program": "dft", "energy_above_hull_meV_per_atom": 18, "magnetic_order": "antiferromagnetic"}, "notes_on_the_results": {"notes": ["Perturbation theory here doesn't take r²SCAN with spin, so the electronic permittivity is PBEsol+U's, on the same structure. HSE06 gave no electronic permittivity. One of its runs stopped before its end. So PBEsol stood in for HSE06, with a U of 3.5 eV on Ru. In our tests PBEsol+U's value was 8 to 34% above HSE06's in seven magnets, and 81% in one with a narrow gap, so it doesn't compare well with another crystal's in HSE06.", "The static permittivity is too unsure to count as a result. A polar vibration, at 33i cm⁻¹, is too near zero to tell whether the crystal would distort, since for such a vibration a real frequency under 60 cm⁻¹ can't be told from an imaginary one. From the electrons and the real vibrations alone, the static permittivity would be 961 along b, and from 27.8 to 31.2 in the plane of a and c, with a mean of 340. That leaves out a polar vibration that came out imaginary or at zero, so a real crystal's value may be far higher for a field along that vibration's dipole.", "The lowest optical vibration's kinetic energy is 57% La and 42% O, and the highest one's 99% O.", "By site, the lowest vibration's kinetic energy is 48% La3 and 30% O1.", "With so narrow a gap the electronic permittivity can be far off.", "For comparison, the crystal was relaxed again and calculated wholly in PBEsol, with a U of 3.5 eV on Ru. Its volume there is 1.5% smaller, and its space group is P1. Its gap on the k-mesh is then 0.62 eV. That gives a mean electronic permittivity of 5.55 and no firm static one, with the lowest vibration at 52 cm⁻¹. That relaxation, and any run in PBEsol with phonons or Berry phases, count in this record's times, but not in its values.", "The remaining notes are on the crystal's structure and ground state.", "Without a U, the gap in r²SCAN of a compound with moments on an open d shell can be several times too narrow.", "The ground state leaves out spin–orbit coupling, which is strong on Ru, and can change or remove the moments, and with them the order and any gap."]}, "run_times": {"this_property": ["r²SCAN finite-difference Γ-point phonons with their ground state (42 atoms, 45 k-points, spin-polarised): 1.8 h on 16 vCPUs (Intel Xeon).", "r²SCAN single point with Berry-phase polarisation, 127 runs (42 atoms, 120 k-points, spin-polarised): 2.0 to 10 min each on 16 vCPUs, summing to 8.5 h.", "HSE06 single point (42 atoms, 20 k-points, spin-polarised): 3.5 min on 16 vCPUs (Intel Xeon).", "HSE06 DFPT permittivity and Born charges with their ground state, unfinished (42 atoms, 20 k-points, spin-polarised): 16 h on 32 vCPUs (Intel Xeon).", "PBEsol+U single point, 4 runs (42 atoms, spin-polarised): from 22 s (16 k-points) to 2.2 min (96 k-points) on 16 vCPUs, summing to 4.7 min.", "PBEsol+U single point with band energies, 5 runs (42 atoms, 84 k-points, spin-polarised): from 71 s (bands at 15 k-points) to 5.1 min (bands at 154 k-points) on 16 vCPUs, summing to 13 min.", "PBEsol+U DFPT permittivity and Born charges with their ground state (42 atoms, 84 k-points, further k-points of its own for the field's response, spin-polarised): 12 min on 16 vCPUs (AMD EPYC).", "PBEsol+U relaxation (42 atoms, 45 k-points, spin-polarised, 7 steps): 3.4 min on 16 vCPUs (Intel Xeon).", "PBEsol+U DFPT Γ-point phonons, permittivity and Born charges with their ground state (42 atoms, 84 k-points, further k-points of its own for the field's response, spin-polarised): 2.3 h on 16 vCPUs (Intel Xeon).", "Together these used 710 vCPU-hours."]}}